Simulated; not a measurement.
{"series": "Guests put into the same voids of amorphous Pd₈₀Si₂₀, in which only the guest changes", "guest": "Hf", "host": "amorphous Pd₈₀Si₂₀", "what": "One extra Hf atom, put in turn into each cell's roomiest void and the roomiest that lies 4.5 Å or more from that, and the lowest way that was found out of the place in which it comes to rest. That can be the site of a host atom, which it has pushed away. These are single hops, often uphill or with neighbours moving too, and not a path across the film.", "method": "Plane-wave PAW DFT in our DFT code, in neutral cells at the host's own lattice, with a Gaussian smearing of 0.1 eV and no vibrational terms. r²SCAN relaxed the atoms to about 0.025 eV/Å, and ran climbing-image elastic bands to 0.06, at the one k-point (¼, ¼, ¼) and without the program's default test that a top has only one unstable direction. Its energies are single points with a search for lower electronic states, on a shifted 2×2×2 mesh, with a smooth cutoff centred on 510 eV, and are extrapolated to no smearing. PBEsol and RPBE have the same structures, scaled to the host's volume in that functional, with no relaxation or search of their own, so a very low barrier can come out negative. They start from r²SCAN's state, or for a foreign guest from V to Ni afresh, with a moment on it.", "search": "The learned potential PET-MAD-S 1.6 let the guest fall, up to six times, to any lower state that it found within 2 Å or behind a barrier under 0.3 eV. It then pulled it in up to 16 directions until it rested in a well 2 Å or more away, and relaxed up to six of those paths. r²SCAN ran up to four of the lowest. From r²SCAN's start, another learned potential then made bands to up to 32 points around the guest, and r²SCAN ran up to three of the lowest. Where r²SCAN met a lower start, both searches proposed again from there, for up to six rounds in all. r²SCAN's lowest band from the last start that moves the guest 1.8 Å or more is given, with any that ends in a well preferred. In 1 of the voids a like guest's result pointed to a much lower path or site, so its path, or its whole structure with this guest in its place, was tried too, with more rounds from any lower start. ", "definitions": "The solution energy is the cell's with the guest, less the host's and that of an atom of the guest's element. Where the host relaxed to a lower state once the guest was taken out, that state is the reference (host_settled_by_eV). The barrier is the path's top over its start, and the top over the element is the sum of those two. Any settling of the glass along the path counts in its top and end. An element's reference is its crystal, relaxed in each functional: hexagonal close-packed Hf. A rate is (kT/h) exp(−barrier/kT), with that prefactor assumed, for a guest that is already at the start. It ignores the hop back, and so is no rate of diffusion. Neighbours lie within 0.45 Å of the sum of the two covalent radii. Charges and volumes are Bader's, and are null where the program warned of unstable basins at or beside the guest, and for Be, whose charges proved erratic. Moments are Hirshfeld's, and in a host that is otherwise no magnet a small one on the cell alone may be an artefact. atoms_near lists those within 3.6 Å of the guest, by their x, y and z from it in Å. band is at the one k-point, and gives each image's distance of the guest from its start in Å, and its energy in eV. Of the other bands, an unfinished one was usually stopped as too high, so its top is no saddle, and one to no well ends under 0.05 eV below its top. band's_warnings are the program's own codes. estimated_change_at_a_relaxed_volume_eV comes from the pressures and the bulk modulus, and isn't included in any value.", "lab_check": "This missed its check. In 16 scored cases in Pd–Cu–Si and Fe–Ni–B glasses, the main method's mean barrier was on average 58% from the measured activation energy of diffusion (as tabulated by Faupel et al., Rev. Mod. Phys., 2003), and too low in all, where our mark was 25%. So these single hops' barriers and rates shouldn't be taken for those of long-range diffusion. Changes between guests in one glass were off by a mean of 0.84 eV, or 95% of their measured size, and 29 of the 45 over 0.3 eV had the right sign. No solution energy was checked.", "known_errors": "Sites differ, so in nitrides and carbides a case's mean solution energy has a standard error of about 0.24 eV (34% of its typical size), and its mean barrier one of 0.23 eV (18%). In other hosts those are 0.16 eV (26%) and 0.18 eV (16%). A missed path leaves a barrier too high, and a missed site leaves a solution energy too high and usually its barrier too low. A settling of the glass that no run exposed counts as binding, and leaves a solution energy too low. The later rounds of the search lowered the first round's top by over 0.1 eV in 161 of 791 voids. In 5% of hops the motion across the top is chiefly the host's, so the barrier of the guest's own step may differ. In 15 cases, a search twice as hard from another seed moved 90 solution energies by a mean of 0.24 eV (31% of their mean size): 22 down and 14 up by over 0.1 eV, and at worst by 2.0. It moved 88 barriers by a mean of 0.29 eV (22% of their mean size): 22 down and 24 up by over 0.1 eV, and at worst by 2.5. It moved those 15 cases' mean barriers by a mean of 0.16 eV (12% of their mean size). Going from the one k-point to the mesh moved 1309 barriers of voids and vacancies by a mean of 0.05 eV (5% of their mean size), and a 3×3×3 mesh then moved 16 voids' barriers by a mean of 0.02 eV (1% of their mean size). VASP's r²SCAN, on the same structures, differed from 23 barriers by a mean of 0.005 eV (0.5% of their mean size). The test of a top's order left 13 voids' barriers unchanged, 12 of them in metallic glasses. Three more, in trial cells of nitrides, gave no comparison, as the repeat found a lower start. No larger cell was tried.", "the_host": {"cells": "3 periodic cells with no surface, chosen from four or five for a low energy and no strong Bragg peak, though so small a cell can be partly ordered or demixed. Learned potentials quenched them from the melt (NEP89, under 1 GPa, at about 2 and 8 K/ps). The learned PET-MAD-S 1.6 annealed each briefly and kept whichever of 490 or more local disturbances, swaps of unlike atoms among them, lowered it, and r²SCAN relaxed it to about zero stress. Such a glass can still settle further, and a deposited film can be more porous, less pure or crystalline.", "atoms_in_a_cell": {"Pd": 80, "Si": 20}, "in_r²SCAN_without_spin": {"density_g_cm3": 10.2, "one_cell's_rough_bulk_modulus_GPa": 170, "states_at_the_Fermi_level_per_eV_and_atom": 0.42, "mean_Bader_charges_e": {"Pd": -0.27, "Si": 1.08}}}, "over_the_voids": {"solution_energy_eV": {"count": 6, "mean": {"r²SCAN": -1.56, "PBEsol": -1.71, "RPBE": -1.52}, "r²SCAN's_range": [-1.99, -0.9], "r²SCAN's_standard_error": 0.15, "methods'_agreement_beyond_0.05_eV": {"on_each_member's_sign": {"agree": 6, "disagree": 0}, "on_each_pair's_order": {"agree": 11, "disagree": 2, "too_close_to_tell": 2}}}, "barrier_eV": {"count": 6, "mean": {"r²SCAN": 0.91, "PBEsol": 1.11, "RPBE": 0.83}, "r²SCAN's_range": [0.62], "r²SCAN's_standard_error": 0.12, "methods'_agreement_beyond_0.05_eV": {"on_each_member's_sign": {"agree": 6, "disagree": 0}, "on_each_pair's_order": {"agree": 10, "disagree": 1, "too_close_to_tell": 4}}}, "top_over_the_element_eV": {"count": 6, "mean": {"r²SCAN": -0.65, "PBEsol": -0.6, "RPBE": -0.69}, "r²SCAN's_range": [-1.02, -0.07], "r²SCAN's_standard_error": 0.14, "methods'_agreement_beyond_0.05_eV": {"on_each_member's_sign": {"agree": 6, "disagree": 0}, "on_each_pair's_order": {"agree": 11, "disagree": 0, "too_close_to_tell": 4}}}}, "voids": [{"cell": 1, "took_the_site_of_a_host_atom": "Pd", "solution_energy_eV": {"r²SCAN": -1.63, "PBEsol": -1.7, "RPBE": -1.62}, "barrier_eV": {"r²SCAN": 0.9, "PBEsol": 1.08, "RPBE": 0.82}, "top_over_the_element_eV": {"r²SCAN": -0.73, "PBEsol": -0.62, "RPBE": -0.79}, "end_over_start_eV": {"r²SCAN": 0.84, "PBEsol": 0.81, "RPBE": 0.75}, "log10_of_the_hop's_rate_per_s": {"100 °C": {"r²SCAN": 0.7, "PBEsol": -1.7, "RPBE": 1.8, "spread": 3.5}, "400 °C": {"r²SCAN": 6.4, "PBEsol": 5.1, "RPBE": 7.0, "spread": 1.9}}, "in_r²SCAN": {"start's_distance_from_the_void_Å": 2.0, "at_the_start": {"neighbours": {"Pd": {"count": 11, "shortest_Å": 2.54, "mean_Å": 2.87}, "Si": {"count": 1, "shortest_Å": 2.79, "mean_Å": 2.79}}, "charge_e": 1.85, "volume_Å³": 12.6, "moment_μB": 0.0, "atoms_near": "Pd 1.16 -1.15 1.95; Pd -2.53 0.76 0.35; Pd -1.54 -1.69 -1.38; Pd -0.68 0.97 2.47; Pd -0.12 0.40 -2.74; Si 1.62 1.67 -1.54; Pd -0.65 2.51 -1.07; Pd 1.82 1.78 1.25; Pd -1.76 -1.57 1.56; Pd 3.06 -0.29 0.13; Pd 2.05 -1.05 -2.10; Pd 0.69 -3.25 -1.06; Si 2.42 -2.62 0.45"}, "host_atoms_displaced_over_1_Å_at_the_start": {"Pd": 2, "Si": 1}, "rise_in_the_cell's_pressure_on_insertion_GPa": 2.58, "estimated_change_at_a_relaxed_volume_eV": {"solution_energy": -0.18, "barrier": -0.09}, "at_the_top": {"neighbours": {"Pd": {"count": 9, "shortest_Å": 2.54, "mean_Å": 2.72}, "Si": {"count": 2, "shortest_Å": 2.94, "mean_Å": 3.06}}, "charge_e": 1.84, "volume_Å³": 12.2, "moment_μB": 0.0}, "moving_most_across_the_top": "the guest", "at_the_end": {"neighbours": {"Pd": {"count": 12, "shortest_Å": 2.61, "mean_Å": 2.88}, "Si": {"count": 1, "shortest_Å": 2.78, "mean_Å": 2.78}}, "charge_e": 1.84, "volume_Å³": 12.3, "moment_μB": 0.0}, "jump_Å": 2.06, "neighbours_left_behind": 5, "other_atoms_that_moved_over_1_Å": ["Pd 1.9", "Pd 1.5", "Si 1.0", "Pd 1.0", "Si 1.0", "Pd 1.0"], "band": [[0.0, 0.0], [0.4, 0.21], [0.7, 0.46], [1.1, 0.77], [1.6, 0.94], [2.0, 0.85], [2.1, 0.84], [2.0, 0.92], [2.0, 0.89], [2.0, 0.88], [2.1, 0.8]], "other_bands'_tops_eV": ["0.94", "1.29 (unfinished)", "1.42 (unfinished)", "1.83 (unfinished)"], "moved_with_spin": false, "rise_in_the_cell's_pressure_from_start_to_top_GPa": 0.57}}, {"cell": 1, "solution_energy_eV": {"r²SCAN": -1.58, "PBEsol": -1.63, "RPBE": -1.53}, "barrier_eV": {"r²SCAN": 1.01, "PBEsol": 1.02, "RPBE": 0.89}, "top_over_the_element_eV": {"r²SCAN": -0.57, "RPBE": -0.65}, "end_over_start_eV": {"r²SCAN": 0.49, "PBEsol": 0.41, "RPBE": 0.38}, "log10_of_the_hop's_rate_per_s": {"100 °C": {"r²SCAN": -0.8, "PBEsol": -0.9, "RPBE": 0.9, "spread": 1.8}, "400 °C": {"r²SCAN": 5.6, "PBEsol": 5.5, "RPBE": 6.5, "spread": 1.0}}, "in_r²SCAN": {"start's_distance_from_the_void_Å": 0.8, "at_the_start": {"neighbours": {"Pd": {"count": 10, "shortest_Å": 2.59, "mean_Å": 2.77}, "Si": {"count": 2, "shortest_Å": 2.88, "mean_Å": 2.89}}, "charge_e": 1.84, "volume_Å³": 12.0, "moment_μB": 0.0, "atoms_near": "Pd 0.90 -2.40 0.31; Pd -1.43 2.16 0.49; Pd -1.04 0.79 -2.32; Pd 1.59 1.26 1.79; Pd -1.51 -1.85 -1.31; Pd 1.13 -0.89 -2.31; Pd 1.66 2.01 -0.83; Pd -0.80 -1.46 2.24; Si 1.66 -1.05 2.11; Si -2.38 0.13 1.63; Pd 2.87 -0.51 -0.18; Pd -3.19 0.27 -0.55; Si -0.35 2.89 -1.68"}, "host_atoms_displaced_over_1_Å_at_the_start": {"Pd": 1, "Si": 1}, "rise_in_the_cell's_pressure_on_insertion_GPa": 2.51, "estimated_change_at_a_relaxed_volume_eV": {"solution_energy": -0.17, "barrier": -0.06}, "at_the_top": {"neighbours": {"Pd": {"count": 11, "shortest_Å": 2.55, "mean_Å": 2.91}}, "charge_e": 1.85, "volume_Å³": 12.8, "moment_μB": 0.0, "atoms_near": "Pd 1.85 -1.14 1.32; Pd 0.53 2.48 0.31; Pd 0.36 -2.22 -1.29; Pd -2.01 -1.66 0.29; Pd -2.42 0.72 -1.03; Pd -1.70 0.95 1.99; Pd -0.27 0.87 -2.68; Pd 2.50 1.11 -1.09; Si 2.67 -1.74 -0.95; Si -2.13 2.54 0.38; Pd 0.56 0.61 3.29; Pd 2.65 1.44 1.71; Pd -0.10 -3.05 1.73"}, "moving_most_across_the_top": "the guest", "at_the_end": {"neighbours": {"Pd": {"count": 10, "shortest_Å": 2.63, "mean_Å": 2.8}, "Si": {"count": 2, "shortest_Å": 3.25, "mean_Å": 3.27}}, "charge_e": 1.89, "volume_Å³": 12.8, "moment_μB": 0.0}, "jump_Å": 2.23, "neighbours_left_behind": 6, "other_atoms_that_moved_over_1_Å": ["Pd 1.6", "Pd 1.6", "Pd 1.3", "Pd 1.3", "Pd 1.3", "Pd 1.2", "Pd 1.1", "Pd 1.1", "Pd 1.1", "Pd 1.1", "Si 1.1"], "band": [[0.0, 0.0], [0.1, 0.14], [0.1, 0.18], [0.3, 0.29], [0.4, 0.36], [0.6, 0.47], [0.8, 0.56], [1.2, 0.87], [1.8, 1.09], [2.2, 0.81], [2.2, 0.72]], "other_bands'_tops_eV": ["1.82", "1.32 (unfinished)", "1.63 (unfinished)", "1.78 (unfinished)", "2.16 (unfinished)"], "moved_with_spin": false, "rise_in_the_cell's_pressure_from_start_to_top_GPa": 0.4}}, {"cell": 2, "doubts": ["Some of these results are doubtful; see the notes after them."], "solution_energy_eV": {"r²SCAN": -1.66, "PBEsol": -1.75, "RPBE": -1.59}, "barrier_eV": {"r²SCAN": 0.63, "PBEsol": 0.89, "RPBE": 0.57}, "top_over_the_element_eV": {"r²SCAN": -1.02, "PBEsol": -0.86, "RPBE": -1.02}, "end_over_start_eV": {"r²SCAN": 0.01, "PBEsol": 0.3, "RPBE": -0.07}, "log10_of_the_hop's_rate_per_s": {"100 °C": {"r²SCAN": 4.3, "PBEsol": 0.8, "RPBE": 5.2, "spread": 4.4}, "400 °C": {"r²SCAN": 8.4, "PBEsol": 6.5, "RPBE": 8.9, "spread": 2.4}}, "in_r²SCAN": {"start's_distance_from_the_void_Å": 0.5, "at_the_start": {"neighbours": {"Pd": {"count": 11, "shortest_Å": 2.55, "mean_Å": 2.82}, "Si": {"count": 2, "shortest_Å": 2.9, "mean_Å": 2.96}}, "charge_e": 1.85, "volume_Å³": 11.9, "moment_μB": 0.0, "atoms_near": "Pd -0.28 0.67 2.45; Pd -1.03 1.64 -1.82; Pd 0.02 -2.58 -0.76; Pd -2.56 0.58 0.63; Pd 2.41 -0.83 -0.97; Pd -1.87 -0.94 -1.79; Pd 2.24 1.26 1.02; Pd 1.44 -1.81 1.54; Pd -0.33 2.67 0.73; Si 0.63 -1.13 -2.60; Si 1.33 2.54 -0.96; Pd -2.23 -2.11 0.94; Pd 1.44 1.07 -2.82; Si -0.57 -1.72 2.82"}, "host_atoms_displaced_over_1_Å_at_the_start": {"Pd": 3, "Si": 2}, "rise_in_the_cell's_pressure_on_insertion_GPa": 2.31, "estimated_change_at_a_relaxed_volume_eV": {"solution_energy": -0.15, "barrier": -0.12}, "at_the_top": {"neighbours": {"Pd": {"count": 11, "shortest_Å": 2.54, "mean_Å": 2.81}, "Si": {"count": 3, "shortest_Å": 3.0, "mean_Å": 3.13}}, "charge_e": 1.86, "volume_Å³": 11.9, "moment_μB": 0.0, "atoms_near": "Pd 0.41 1.72 1.82; Pd 0.26 -2.13 -1.53; Pd 0.08 2.01 -1.74; Pd 2.27 -0.55 1.29; Pd -1.54 -0.08 -2.23; Pd -0.21 -2.33 1.43; Pd -2.25 1.58 -0.13; Pd -2.31 -1.59 -0.01; Pd 2.54 -0.07 -1.44; Si 0.26 -0.45 2.95; Pd -1.97 0.14 2.30; Si 1.81 -2.61 0.14; Si 0.86 -0.14 -3.08; Pd 2.64 2.21 0.19"}, "moving_most_across_the_top": "Pd, 5.9 Å from the guest", "at_the_end": {"neighbours": {"Pd": {"count": 10, "shortest_Å": 2.54, "mean_Å": 2.78}, "Si": {"count": 2, "shortest_Å": 2.95, "mean_Å": 3.03}}, "charge_e": 1.85, "volume_Å³": 12.2, "moment_μB": 0.0}, "jump_Å": 2.42, "neighbours_left_behind": 6, "other_atoms_that_moved_over_1_Å": ["Pd 2.1", "Si 2.0", "Si 1.5", "Pd 1.4", "Pd 1.4", "Pd 1.3", "Pd 1.1", "Pd 1.1", "Pd 1.1"], "band": [[0.0, 0.0], [0.1, 0.09], [0.4, 0.39], [0.8, 0.61], [1.1, 0.61], [1.2, 0.64], [1.3, 0.47], [1.4, 0.43], [1.5, 0.47], [2.0, 0.29], [2.4, 0.15]], "other_bands'_tops_eV": ["1.04", "1.44", "1.50 (to no well)", "1.27 (unfinished)", "1.64 (unfinished)", "1.73 (unfinished)"], "moved_with_spin": false, "rise_in_the_cell's_pressure_from_start_to_top_GPa": 0.79}, "notes_on_the_results": {"doubts": ["The motion across the top is chiefly that of other atoms, so the barrier of the hopping atom's own step may differ."]}}, {"cell": 2, "took_the_site_of_a_host_atom": "Pd", "solution_energy_eV": {"r²SCAN": -0.9, "PBEsol": -1.16, "RPBE": -0.91}, "barrier_eV": {"r²SCAN": 0.83, "PBEsol": 1.06, "RPBE": 0.84}, "top_over_the_element_eV": {"r²SCAN": -0.07, "PBEsol": -0.1, "RPBE": -0.07}, "end_over_start_eV": {"r²SCAN": 0.09, "PBEsol": 0.57, "RPBE": 0.04}, "log10_of_the_hop's_rate_per_s": {"100 °C": {"r²SCAN": 1.7, "PBEsol": -1.4, "RPBE": 1.6, "spread": 3.1}, "400 °C": {"r²SCAN": 6.9, "PBEsol": 5.2, "RPBE": 6.9, "spread": 1.7}}, "in_r²SCAN": {"start's_distance_from_the_void_Å": 1.9, "at_the_start": {"neighbours": {"Pd": {"count": 12, "shortest_Å": 2.68, "mean_Å": 2.91}, "Si": {"count": 2, "shortest_Å": 3.06, "mean_Å": 3.08}}, "charge_e": 1.89, "volume_Å³": 12.4, "moment_μB": 0.0, "atoms_near": "Pd -0.16 1.30 -2.34; Pd 1.69 -1.05 -1.80; Pd -2.14 0.18 1.63; Pd 2.23 1.39 -0.76; Pd -2.44 -0.93 -0.83; Pd 0.22 -1.54 2.29; Pd 0.06 2.78 0.19; Pd 1.75 1.12 1.97; Pd -0.43 -2.66 -1.00; Pd -2.27 1.79 -0.67; Si -1.73 -2.30 1.04; Si -0.45 1.66 2.57; Si 2.52 -1.14 2.00; Pd -0.83 -1.15 -3.26; Pd 2.06 -2.86 0.51"}, "host_atoms_displaced_over_1_Å_at_the_start": {"Pd": 4}, "rise_in_the_cell's_pressure_on_insertion_GPa": 2.24, "estimated_change_at_a_relaxed_volume_eV": {"solution_energy": -0.14, "barrier": -0.11}, "at_the_top": {"neighbours": {"Pd": {"count": 11, "shortest_Å": 2.58, "mean_Å": 2.79}, "Si": {"count": 2, "shortest_Å": 3.06, "mean_Å": 3.11}}, "charge_e": 1.86, "volume_Å³": 12.2, "moment_μB": 0.0, "atoms_near": "Pd 1.03 0.25 -2.35; Pd 0.73 -2.21 1.13; Pd 1.30 2.31 -0.32; Pd -1.30 2.15 -0.98; Pd -1.67 -0.40 -2.18; Pd -1.38 -0.53 2.38; Pd -1.77 -2.18 0.11; Pd 0.47 1.71 2.22; Pd 2.66 0.06 1.06; Pd 0.24 -2.43 -1.78; Pd -3.04 0.20 0.15; Si 0.98 -0.49 2.85; Si -1.96 1.88 1.63"}, "moving_most_across_the_top": "Si, 4.2 Å from the guest", "at_the_end": {"neighbours": {"Pd": {"count": 12, "shortest_Å": 2.48, "mean_Å": 2.87}}, "charge_e": 1.85, "volume_Å³": 12.5, "moment_μB": 0.0}, "jump_Å": 2.74, "neighbours_left_behind": 7, "other_atoms_that_moved_over_1_Å": ["Pd 2.2", "Si 2.0", "Pd 1.9", "Si 1.9", "Pd 1.8", "Si 1.8", "Pd 1.8", "Si 1.8", "Pd 1.8", "Si 1.7", "Si 1.6", "Pd 1.6", "Pd 1.6", "Pd 1.6", "Pd 1.5", "Pd 1.4", "Pd 1.4", "Pd 1.4", "Pd 1.3", "Pd 1.3", "Pd 1.3", "Pd 1.3", "Pd 1.3", "Pd 1.3", "Si 1.2", "Pd 1.2", "Pd 1.2", "Pd 1.2", "Pd 1.2", "Pd 1.1", "Pd 1.1", "Pd 1.1", "Pd 1.1", "Pd 1.1", "Pd 1.1", "Pd 1.1", "Pd 1.1", "Pd 1.1", "Pd 1.1", "Pd 1.0", "Pd 1.0", "Pd 1.0", "Pd 1.0", "Pd 1.0", "Pd 1.0", "Si 1.0", "Pd 1.0"], "band": [[0.0, 0.0], [0.1, 0.53], [0.5, 1.11], [1.4, 1.08], [1.6, 1.1], [1.8], [2.3, 1.16], [2.7, 0.9], [2.9, 0.56], [2.8, 0.45], [2.7, 0.3]], "other_bands'_tops_eV": ["1.41", "1.70", "1.98", "1.66 (unfinished)"], "moved_with_spin": false, "rise_in_the_cell's_pressure_from_start_to_top_GPa": 0.74}}, {"cell": 3, "took_the_site_of_a_host_atom": "Pd", "solution_energy_eV": {"r²SCAN": -1.99, "PBEsol": -2.2, "RPBE": -1.91}, "barrier_eV": {"PBEsol": 1.62, "RPBE": 1.32}, "top_over_the_element_eV": {"PBEsol": -0.58, "RPBE": -0.59}, "end_over_start_eV": {"RPBE": 0.58}, "log10_of_the_hop's_rate_per_s": {"100 °C": {"r²SCAN": -6.7, "PBEsol": -8.9, "RPBE": -4.9, "spread": 4.0}, "400 °C": {"r²SCAN": 2.3, "PBEsol": 1.0, "RPBE": 3.3, "spread": 2.3}}, "in_r²SCAN": {"start's_distance_from_the_void_Å": 1.8, "at_the_start": {"neighbours": {"Pd": {"count": 10, "shortest_Å": 2.61, "mean_Å": 2.79}, "Si": {"count": 1, "shortest_Å": 3.06, "mean_Å": 3.06}}, "charge_e": 1.88, "volume_Å³": 12.6, "moment_μB": 0.0, "atoms_near": "Pd -1.23 -0.26 -2.29; Pd 1.69 -1.14 1.66; Pd -0.97 1.87 1.61; Pd -0.81 -2.42 0.82; Pd 1.20 2.36 -0.58; Pd 2.71 0.05 -0.61; Pd 1.17 -2.33 -1.13; Pd -2.64 -0.33 1.25; Pd -1.70 2.22 -0.94; Si -2.48 -1.64 -0.72; Pd -0.59 -0.43 2.99; Si -0.22 1.98 -2.74"}, "host_atoms_displaced_over_1_Å_at_the_start": {"Pd": 9, "Si": 3}, "rise_in_the_cell's_pressure_on_insertion_GPa": 2.21, "estimated_change_at_a_relaxed_volume_eV": {"solution_energy": -0.15, "barrier": -0.14}, "at_the_top": {"neighbours": {"Pd": {"count": 10, "shortest_Å": 2.45, "mean_Å": 2.75}}, "charge_e": 1.8, "volume_Å³": 12.4, "moment_μB": 0.0, "atoms_near": "Pd 1.37 0.96 1.79; Pd -1.46 -1.97 -0.47; Pd -2.56 0.57 0.23; Pd 2.05 1.28 -1.16; Pd 0.84 -1.33 -2.20; Pd -0.96 0.80 -2.41; Pd -0.70 2.53 0.76; Pd 1.16 -2.60 0.12; Pd -0.62 -1.68 2.25; Pd -1.26 0.89 3.00; Si -2.85 -0.60 -1.84"}, "moving_most_across_the_top": "the guest", "at_the_end": {"neighbours": {"Pd": {"count": 14, "shortest_Å": 2.7, "mean_Å": 3.04}, "Si": {"count": 1, "shortest_Å": 3.21, "mean_Å": 3.21}}, "charge_e": 1.89, "volume_Å³": 13.5, "moment_μB": 0.0}, "jump_Å": 2.27, "neighbours_left_behind": 3, "other_atoms_that_moved_over_1_Å": ["Pd 3.0", "Si 2.7", "Pd 1.7", "Pd 1.1"], "band": [[0.0, 0.0], [0.0, 0.05], [0.3, 0.13], [0.3, 0.18], [0.4, 0.6], [1.1, 1.26], [1.6, 1.48], [1.9, 1.37], [2.1, 1.26], [2.1, 1.07], [2.3, 0.81]], "other_bands'_tops_eV": ["1.72", "1.74 (unfinished)", "2.45 (unfinished)", "2.69 (unfinished)"], "proposed_paths_that_gave_no_band": 1, "moved_with_spin": false, "rise_in_the_cell's_pressure_from_start_to_top_GPa": 0.91}}, {"cell": 3, "solution_energy_eV": {"r²SCAN": -1.59, "PBEsol": -1.82, "RPBE": -1.54}, "barrier_eV": {"r²SCAN": 0.62, "PBEsol": 1.0, "RPBE": 0.52}, "top_over_the_element_eV": {"r²SCAN": -0.97, "PBEsol": -0.82, "RPBE": -1.02}, "end_over_start_eV": {"r²SCAN": 0.03, "PBEsol": 0.29, "RPBE": 0.0}, "log10_of_the_hop's_rate_per_s": {"100 °C": {"r²SCAN": 4.5, "PBEsol": -0.6, "RPBE": 5.8, "spread": 6.4}, "400 °C": {"r²SCAN": 8.5, "PBEsol": 5.7, "RPBE": 9.2, "spread": 3.5}}, "in_r²SCAN": {"start's_distance_from_the_void_Å": 0.8, "at_the_start": {"neighbours": {"Pd": {"count": 11, "shortest_Å": 2.6, "mean_Å": 2.83}, "Si": {"count": 2, "shortest_Å": 3.04, "mean_Å": 3.05}}, "charge_e": 1.89, "volume_Å³": 12.2, "moment_μB": 0.0, "atoms_near": "Pd -0.16 1.68 1.98; Pd 0.01 -1.53 -2.11; Pd 1.96 -1.66 0.63; Pd -2.11 -0.51 1.66; Pd 1.81 2.05 0.11; Pd -2.42 1.33 -0.22; Pd -0.94 1.01 -2.46; Pd 2.34 -0.07 -1.69; Pd -1.53 -2.60 0.03; Si -2.73 -0.79 -1.06; Si 2.07 0.79 2.11; Pd 0.54 -0.94 2.93; Pd -0.43 3.04 -0.83; Si 1.21 2.07 -2.41; Si 0.04 -2.89 1.88"}, "host_atoms_displaced_over_1_Å_at_the_start": {"Pd": 9, "Si": 4}, "rise_in_the_cell's_pressure_on_insertion_GPa": 2.08, "estimated_change_at_a_relaxed_volume_eV": {"solution_energy": -0.13, "barrier": -0.19}, "at_the_top": {"neighbours": {"Pd": {"count": 10, "shortest_Å": 2.55, "mean_Å": 2.78}, "Si": {"count": 2, "shortest_Å": 3.17, "mean_Å": 3.22}}, "charge_e": 1.84, "volume_Å³": 12.3, "moment_μB": 0.0, "atoms_near": "Pd 0.06 1.07 2.31; Pd -1.94 1.70 0.11; Pd 1.94 -1.62 0.60; Pd -0.46 1.23 -2.30; Pd 0.69 -1.68 -1.99; Pd -0.75 -2.63 0.29; Pd 2.22 0.57 -1.58; Pd -2.38 -0.68 1.37; Pd 1.77 2.15 0.59; Si -2.99 -0.25 -1.02; Si 2.38 0.52 2.18; Pd 0.10 3.38 -1.00"}, "moving_most_across_the_top": "Si, 6.5 Å from the guest", "at_the_end": {"neighbours": {"Pd": {"count": 11, "shortest_Å": 2.56, "mean_Å": 2.75}, "Si": {"count": 1, "shortest_Å": 3.0, "mean_Å": 3.0}}, "charge_e": 1.82, "volume_Å³": 11.8, "moment_μB": 0.0}, "jump_Å": 2.16, "neighbours_left_behind": 5, "other_atoms_that_moved_over_1_Å": ["Si 2.2", "Pd 1.9", "Si 1.9", "Pd 1.9", "Pd 1.4", "Si 1.4", "Pd 1.2", "Si 1.2", "Pd 1.2", "Si 1.2", "Pd 1.1", "Pd 1.1", "Pd 1.1", "Pd 1.1", "Pd 1.0"], "band": [[0.0, 0.0], [0.1, 0.15], [0.2, 0.29], [0.3, 0.32], [0.5, 0.47], [0.6, 0.54], [0.9, 0.43], [1.4, 0.19], [1.8, 0.15], [2.0, 0.23], [2.2, 0.04]], "other_bands'_tops_eV": ["0.83", "0.89", "1.10 (unfinished)", "1.45 (unfinished)"], "moved_with_spin": false, "rise_in_the_cell's_pressure_from_start_to_top_GPa": 1.23}}], "run_times": ["a search for paths on the learned potential PET-MAD-S 1.6 (101 atoms): 3,031 s on 16 vCPUs (Intel Xeon).", "r²SCAN relaxations and elastic bands in our DFT code, for a guest in a void, 17 runs (101 atoms): 27 to 152 s each on one H100.", "searches for saddles and their ends with a learned potential, and not DFT, 8 runs (101 atoms): 78 to 174 s each on one shared H100.", "searches for lower electronic states, and single points in r²SCAN, PBEsol and RPBE, in our DFT code, 7 runs (100 to 101 atoms): 33 to 96 s each on one H100.", "a search for paths on the learned potential PET-MAD-S 1.6, 2 runs (101 atoms): 2,320 to 2,385 s each on 4 vCPUs (AMD EPYC).", "r²SCAN relaxation of an element's crystal in our DFT code (2 atoms): 15 s on 8 vCPUs (AMD EPYC).", "PBEsol relaxation of an element's crystal in our DFT code (2 atoms): 10 s on 8 vCPUs (AMD EPYC).", "RPBE relaxation of an element's crystal in our DFT code (2 atoms): 11 s on 8 vCPUs (AMD EPYC).", "searches for lower electronic states, and single points in r²SCAN, PBEsol and RPBE, in our DFT code, 2 runs (100 atoms): 31 to 34 s each on one H200."]}